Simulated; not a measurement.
{"formula": "CdSiAs2", "space_group": "I-42d", "property": "point defect", "of": {"defect": "As on Cd's site"}, "method": {"name": "r²SCAN supercell at one k-point, searched from several starting structures in PBEsol, corrected for its size, and set against HSE06's band edges", "program": "VASP 6.6.1, with our DFT code for the band edges and the permittivity, and pydefect 0.10.1 for the correction", "known_error": "This sort of defect wasn't checked systematically, but donors' levels deeper than 0.1 eV were 0.4 eV from measured ones on average, and anion vacancies' 0.6 eV; formation energies were 0.5 eV off for Schottky and Frenkel pairs, nearly all in halides, and a like calculation of neutral oxygen vacancies was 0.8 eV off."}, "notes": ["Charges from +3 to −3 were calculated, in a supercell of 48 atoms whose images lie 10.8 Å apart. There, at one mean-value k-point, away from Γ, VASP relaxed 26 defect structures with PBEsol, and then, with r²SCAN, the best at each charge that the defect held. A relaxation stops, often at its first step in the second functional, once it is predicted to gain under 4 meV more in the first or 8 meV in the second, and that gain is counted. One that runs out of steps may have up to 50 meV left. The size correction (after Kumagai and Oba) uses a static permittivity of 13.5 to 14.1 by axis."], "caution": "Some of these results are doubtful; see the notes after them.", "structure": {"cell": {"a": 5.918, "c": 10.937}, "sites": [["Cd", "4a", 0, 0, 0], ["Si", "4b", 0, 0, 0.5], ["As", "8d", 0.2905, 0.25, 0.125]], "relaxed_in": "r²SCAN", "starting_structure": "a calculated one from the Materials Project"}, "values": {"host_band_gap_eV": 1.43, "stable_charges": [1, 0, -1], "transition_levels": [{"charges": "+1/0", "above_valence_band_eV": 0.87, "below_conduction_band_eV": 0.56}, {"charges": "0/-1", "above_valence_band_eV": 1.19, "below_conduction_band_eV": 0.24}], "formation_energy_with_fermi_level_at_valence_band_top_eV": {"+1": 0.89, "0": 1.76, "-1": 2.94, "-2": 4.7, "-3": 6.41}, "formation_energy_with_fermi_level_in_mid_gap_eV": 1.61, "growth_for_these_energies": {"favours_the_defect": "most", "chemical_potentials_from_elements_at_0_K_eV": {"As": 0.0, "Cd": -0.48}, "in_equilibrium_with": ["elemental As", "solid SiAs₂ from the Materials Project"]}, "opposite_growth": {"chemical_potentials_from_elements_at_0_K_eV": {"As": -0.39, "Cd": -0.04}, "in_equilibrium_with": ["elemental Si", "solid Cd₃As₂ from the Materials Project"], "adds_to_formation_energy_eV": 0.82}, "unpaired_electrons": {"+1": 0, "0": 1, "-1": 0}, "capture_of_a_carrier": {"charge_before": 0, "captures": "hole", "zero_phonon_line_eV": 0.87, "relaxation_energy_eV": 0.38, "mean_phonon_energy_meV": 20, "huang_rhys_factor": 19.1, "classical_barrier_to_nonradiative_capture_eV": 0.16, "emission_peak_if_radiative_eV": 0.49, "emission_width_at_300_K_eV": 0.34}}, "ground_state": {"method": "r²SCAN", "program": "our DFT code", "energy_above_hull_meV_per_atom": 0, "magnetic_order": "none"}, "notes_on_the_results": {"notes": ["Aligned by the mean electrostatic potential, HSE06's valence-band top lies 0.20 eV below r²SCAN's, and its conduction-band bottom 0.15 eV above r²SCAN's, whose gap is 1.08 eV with the supercell's settings. Unless it is said below, a deep level stays put while those edges move, so its depth changes by that edge's shift.", "At a charge of +1, it has 4 As at 2.60 to 2.68 Å, where Cd had 4 As at 2.65 Å. At a charge of 0, with one unpaired electron and 48% of the atoms' spin on one As, it has 4 As at 2.53 to 2.85 Å, where Cd had 4 As at 2.65 Å, and lies 0.4 Å off the site. At a charge of −1, it has 3 As at 2.47 to 2.70 Å and 1 Cd at 2.85 Å, where Cd had 4 As at 2.65 Å, and lies 0.9 Å off the site.", "At a charge of −3 it or the atoms near it can rearrange, but the best such structure that was found misses being stable by 0.61 eV where it comes nearest: it has 1 Si at 2.34 Å, 1 As at 2.47 Å and 1 Cd at 3.04 Å, where Cd had 4 As at 2.65 Å, and lies 1.5 Å off the site, and one As atom has moved 1.1 Å away from the defect's site.", "At a charge of 0 the defect can capture a hole from the valence-band top, which frees 0.87 eV. The atoms then move, by 4.9 amu^½ Å in mass-weighted distance, and give 0.38 eV to phonons, so the emission peaks at 0.49 eV. Of that relaxation, 0.03 eV is the correction for the cell's size, mostly for the ions' polarisation beyond it. The motion and its forces are only those within the cell. By the forces that set off that motion, the phonons' mean energy is 20 meV, and so the Huang–Rhys factor is 19. That makes the band 0.20 eV wide at half its height in the cold, and 0.34 eV at 300 K. The two states' parabolas cross 0.16 eV up, which is the classical barrier to capture without light. Any error in HSE06's gap passes into these energies. Stiff modes rule the phonons' mean energy, so the Huang–Rhys factor is a lower bound. In our tests in GaN, this method's emission peaks were 0.15 to 0.9 eV too low.", "Not every starting structure settled in the search for a distortion that traps an electron at a charge of +1, so a lower state at a charge of 0 may have been missed.", "These numbers aren't settled, and are only for information. With the Fermi level at the valence-band top, the formation energy came out at 1.61 eV at a charge of +3 and 1.08 eV at +2.", "Places off the site weren't searched at a charge of +3, and so small an ion may lie lower at one. Only the nearest neighbours are listed, so longer bonds may be left out.", "The remaining notes are on the crystal's structure and ground state.", "At its size, the gap in r²SCAN is typically 20 to 40% too narrow, by our tests, and can be under half the real one."]}, "run_times": {"this_property": ["Our DFT code, r²SCAN single point (8 atoms, 75 k-points): 4 s on 4 vCPUs (AMD EPYC).", "Our DFT code, HSE06 single point with band energies (8 atoms, 75 k-points, bands at 4 k-points): 55 s on 16 vCPUs (Intel Xeon).", "Our DFT code, r²SCAN single point with band energies (8 atoms, 5×5×5 k-mesh, bands at 4 k-points): 9 s on 4 vCPUs (AMD EPYC).", "Our DFT code, r²SCAN DFPT Γ-point phonons, permittivity and Born charges with their ground state (8 atoms, 147 k-points, 147-point k-mesh for the density and further k-points of its own for the field's response): 3.1 min on 4 vCPUs (Intel Xeon 6975P-C).", "pydefect, finite-size charge corrections, 31 runs: 2 to 3 s each on 4 vCPUs, summing to 67 s.", "Its runs, timed or not, include those on the perfect crystal, and any on an element, but not those behind its hull of competing phases."]}}